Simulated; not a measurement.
{"formula": "Sc3PdAu2In3", "space_group": "P-62m", "property": "optical response and colour of a metal", "method": {"name": "r²SCAN", "program": "dft", "known_error": "In our tests on 21 metals, its reflectance near 633 nm missed the measured one by 4 percentage points in the median, but by 19 to 28 in copper, TiN and AuAl₂, and in an earlier test by 38 in VN."}, "notes": ["The spectrum is that of independent particles, without local fields or spin–orbit coupling. The free electrons' damping isn't calculated, but taken as 0.1 eV. The transitions between bands are smeared by 0.1 eV, and their lifetimes, which would smooth peaks and dips, are left out.", "A reflectance is a flat surface's at normal incidence, and the colour is that of its mirror reflection in daylight. They and ε are means over polarisations. The film is free-standing and has that mean ε, and the sunlight is AM1.5G. The sphere is far smaller than the wavelength, and a value for a range is a mean over photon energy. The dip is the lowest clear local minimum from 390 to 750 nm, and its place is only rough.", "The lowest plasmon is taken as the first energy at which ε₁ rises through zero with an ε₂ under 2, or under 5 if that zero is sharp. The strongest peak of energy loss can lie far higher. Over 8 eV ε₁ often grazes zero, so the plasmon can be many eV wide, and another zero could have counted. Its energy hasn't been tested against measurement."], "caution": "Some of these results are doubtful; see the notes after them.", "structure": {"cell": {"a": 7.681, "c": 3.505}, "sites": [["Sc", "3f", 0.3947, 0, 0], ["Pd", "1a", 0, 0, 0], ["Au", "2d", "1/3", "2/3", 0.5], ["In", "3g", 0.7304, 0, 0.5]], "relaxed_in": "r²SCAN", "starting_structure": "a calculated one from the Open Quantum Materials Database"}, "values": {"unscreened_plasma_energy_of_free_electrons_eV": 3.16, "least_unscreened_plasma_energy_over_polarisations_eV": 1.46, "polarisation_of_plasmon_and_onset": "along c", "lowest_plasmon_eV": 11.88, "interband_onset_eV": null, "reflectance_percent": {"450 nm": 46, "550 nm": 56, "633 nm": 57, "650 nm": 57}, "permittivity_at_633_nm": {"ε1": 0.02, "ε2": 30}, "dip_in_reflectance": {"wavelength_nm": 470, "reflectance_percent": 45}, "interband_ε2": {"0.5 eV": 9.8, "0.75 eV": 20, "1 eV": 30, "1.25 eV": 30, "1.5 eV": 26, "2 eV": 28, "3 eV": 15, "5 eV": 7.9}, "colour_CIELAB": {"L*": 79, "a*": 1, "b*": 8, "C*": 8}, "sunlight_absorbed_by_an_opaque_piece_percent": 45, "daylight_through_a_10_nm_film_percent": 24, "width_of_hyperbolic_range_eV": 0.36, "absorption_of_a_small_sphere_in_water_um2_per_um3": {"400 to 700 nm": 14, "700 to 1350 nm": 4.3}, "mean_interband_ε2_from_800_to_2500_nm": 25}, "ground_state": {"method": "r²SCAN", "program": "dft", "energy_above_hull_meV_per_atom": 0, "magnetic_order": "none"}, "notes_on_the_results": {"notes": ["The free electrons' plasma energy is 3.16 eV (1.5 across c and 5.1 along c). The plasmon is given for light polarised along c, where the crystal conducts best. That polarisation's ε₁ first rises through zero at 0.86 eV, but with an ε₂ of 20 that is too damped to count as a plasmon. The lowest zero that is sharp, or has little loss, is the plasmon at 11.88 eV.", "Up to 8 eV, the mean ε₂ of the transitions between bands has a local peak of 30 at 1.3 eV. For light polarised along c, the ε₂ of the transitions between bands is already over 1 at 0.3 eV, the lowest energy that is looked at, so no onset is given. A clear window, in which it stays under 1 just above the plasmon, is looked for only where the plasmon lies under 5 eV.", "At 633 nm, by axis, ε is −0.14 + 39i across c and 0.34 + 12i along c. Depending on the polarisation, it reflects 64% across c and 44% along c, a contrast of 19 points by the unrounded values.", "The absorption of a small sphere of it in water has no strong, clear peak between 0.5 and 5 eV, but rises to 67 μm² per μm³ by 5 eV. The sphere's plasmon needs ε₁ near −3.5 and a small ε₂.", "From 0.38 eV to 0.74 eV the crystal is hyperbolic: ε₁ is negative for one polarisation and positive for another, and in both larger in size than ε₂. The loss matters least at 0.52 eV, where ε is 33 + 15i across c and −71 + 21i along c. Its lower end is set by the positive ε₁, and just beyond it ε is 19 + 19i across c. Its upper end is set by the negative ε₁, and just beyond it ε is −12 + 14i along c.", "r²SCAN puts the filled d bands of Au too high, so any transitions from them begin too low, in a true metal by some tenths of an eV. Its free electrons move almost only along one direction. Such a metal often opens a gap by a Peierls distortion, which needs a larger cell or less symmetry than the relaxation allows."]}, "run_times": {"this_property": ["r²SCAN single point with independent-particle optics (9 atoms, 432 k-points, 138 bands, k·p interpolation between the k-points): 1.9 min on 4 vCPUs (AMD EPYC)."]}}